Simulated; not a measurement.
{"film": "amorphous InGaZnO₄ of low density (5.24 g/cm³)", "defect": "two H in an oxygen vacancy", "method": "Plane-wave PAW DFT in VASP 6.6.1, with the potentials In_d, Ga_d_GW, Zn, O and H, at 450 eV, in a periodic amorphous cell of about 72 metal atoms, made self-consistent at the one k-point (¼, ¼, ¼). Each run begins with a rough one in PBEsol, which in a charged cell gives a BRMIX warning, as it starts from neutral atoms. Every run is a single point at a structure that r²SCAN relaxed in our DFT code, in a cell that a learned potential had quenched. A defect's structure is a minimum from a search about one site. It needn't be the lowest there, nor its charge the stable one. The cell has one defect for about 100 O, and a uniform background cancels any charge. Its O are matched to the perfect film's by the least movement, which also names any vacant site, and a distance from the defect is from the nearest of that site and its H. r²SCAN and LAK are meta-GGAs, and HSE06 is a screened hybrid. A shift is a core electron's binding energy, as XPS sees it, less its element's mean in the perfect cell. An initial-state shift has no hole, and is that of the depth of r²SCAN's 1s level, for the metals too. A shift with the hole comes from the cost in total energy of taking an electron from one atom's O 1s, In 3d, Ga 2p or Zn 2p shell and out of the cell, while the valence electrons relax, without spin, and the atoms and the other core electrons are held. That cost less the 1s level's depth is set against its mean over eight O, or two atoms of that metal, drawn at random from the perfect cell, and the difference is added to the initial-state shift. A defect's cell is aligned with the perfect one on the levels of the half of the atoms that lie furthest from the defect. The atoms described are any hydroxyl's O, the nearest metal to any H on metal and, where electrons are trapped, the nearby metal or pair of metals whose spheres gain most s electrons in r²SCAN. Beside an H, those must also match the metals that hold the electrons in our DFT code. If that leaves no O or no metal, the most changed one is added, which is that within 4 Å whose 1s level the defect moves most, up or down. In, Ga and Zn count as bonded to O within 2.65, 2.35 and 2.5 Å, and to H within 2.45, 2.2 and 2.25, and H to O within 1.3.", "film's_making": "The film is modelled by 8 cubic, periodic and stoichiometric cells of 168 atoms, with no surface and no hydrogen of their own. A learned potential cooled each from a melt, at 10 K/ps from 1,900 to 700 K, in a swollen box that it then released, which left it less dense, with wider voids. r²SCAN relaxed the cells to zero pressure, though a cube keeps a shear stress of about 1 GPa, and aged them: it put a vacancy (neutral, and +2) or a proton at each O, or a hydride beside each metal atom, relaxed, undid that and relaxed again, and kept any form that was over 0.04 eV lower with no O–O or metal–metal bond. A wider search can still find lower ones. A sputtered or ALD film isn't made so, and its structure may differ.", "known_errors": "An initial-state shift can have the wrong sign beside a defect: in our first 450 or so defects, r²SCAN's hole added 0.4 to 1.0 eV at a hydroxyl, and took 0.3 to 1.0 eV from a metal with trapped electrons, 0.2 ± 0.1 from a hydride's metal and 0.1 ± 0.2 from an O beside a vacancy. Beside a charged defect that was alone, with no free carriers, the shifts would be roughly 0.2 eV higher for each positive charge and lower for each negative one, which can be 100% of them, and that isn't added. The few drawn atoms leave the zero of the shifts with a hole unsure by about 0.04 eV, or 8% of a shift of 0.5 eV. In five defects' cells, a cutoff of 600 eV or four k-points moved r²SCAN's shifts by at most 0.01 eV, or 2% of their mean size. Between gases, such shifts were within about 5% of those of PySCF with all electrons, though each metal had only two or three gases. No larger cell was tried, and no second code has repeated a film.", "lab_check": "Against hydroxyls' measured O 1s shifts in eight crystalline hydroxides and oxyhydroxides, r²SCAN's were 14% (0.16 eV) off on average, mostly too small, which passes our bar of 25%. LAK's and HSE06's were 12% off. In amorphous InGaZnO₄, ZnGa₂O₄ and ZnAl₂O₄, seven separations of O 1s from a metal's line, less the same in that metal's own oxide, were 92% (0.23 eV) off in r²SCAN, which misses that bar, though the sources themselves scatter by 0.1 to 0.3 eV. The shifts of metal–metal bonds in GaSe and InSe had the right sign and were 33% too small, but are too few for a test. No shift at a vacancy or a hydride was checked.", "series": "XPS shifts: pairs of H in oxygen vacancies in amorphous InGaZnO₄ of low density (5.24 g/cm³)", "cell": {"name": "cell 6, site 159", "atoms_with_no_defect": "In24 Ga24 Zn24 O96", "side_Å": 13.49, "film's_density_g/cm³": 5.24}, "charge": "0", "hydrogen_is": "two H on metals", "metals_about_the_vacant_site_in_the_perfect_film": "In2Ga", "atoms_within_4_Å_of_the_defect_or_described_below,_by_their_numbers_in_this_cell,_xyz_in_Å": "the vacant site: 0.04 0.23 -0.17; H 167: 0.00 0.00 0.00; H 168: -1.68 1.46 0.13; Ga 43: -2.02 2.96 -0.22; Ga 46: -1.24 -0.97 0.31; In 19: 2.01 0.39 0.92; In 9: 1.10 -0.24 -2.32; O 115: 2.07 1.30 -1.10; O 79: 2.25 -1.47 -0.05; O 135: -2.80 3.50 1.49; O 129: -0.45 -2.64 0.59; O 162: -3.73 2.98 -0.94; O 159: -0.61 3.75 -1.11; O 154: -2.36 -1.17 -1.11; O 76: -1.91 -0.76 2.01; In 21: -4.41 2.06 0.93; O 152: 1.07 0.16 2.79; O 124: 0.29 -2.13 -2.11; Ga 44: 1.02 -2.80 -0.56; O 119: -0.32 0.99 -3.13; Ga 28: -3.85 -0.18 -1.64; O 149: 1.74 2.57 1.34; O 98: -4.76 0.33 -0.13; In 5: 1.42 3.38 -0.65; O 146: -1.14 1.99 3.53; O 74: -3.37 0.86 -3.06; O 131: -4.25 0.96 2.69; Zn 60: -1.61 -2.04 -2.67; Ga 45: -3.53 -0.68 2.83; In 22: -0.89 -0.05 3.87", "atoms": [{"line": "O 1s of atom 115", "is": "the most changed O within 4 Å", "neighbours_(and_how_many_O_each_metal_has)": "Ga at 1.98 Å (5 O), In at 2.19 Å (4 O), In at 2.21 Å (5 O), In at 2.23 Å (5 O)", "from_the_defect_Å": 2.47, "in_the_perfect_film": "Ga at 1.89 Å (5 O), In at 2.16 Å (5 O), In at 2.26 Å (5 O), In at 2.26 Å (6 O)", "moved_from_there_Å": 0.24, "initial-state_shift_in_r²SCAN_eV": 0.64, "of_which_the_change_from_the_perfect_film_eV": 0.52, "shift_with_the_hole_eV": {"r²SCAN": 0.36, "LAK": 0.38, "HSE06": 0.39}}, {"line": "Ga 2p of atom 46", "is": "the nearest metal to an H on metal", "neighbours": "O at 1.82, 1.84 and 1.87 Å; H at 1.61 Å; nearest metal Ga at 3.04 Å", "from_the_defect_Å": 1.61, "in_the_perfect_film": "O at 1.82, 1.83, 1.85 and 1.87 Å; nearest metal Ga at 3.04 Å", "moved_from_there_Å": 0.05, "initial-state_shift_in_r²SCAN_eV": 0.38, "of_which_the_change_from_the_perfect_film_eV": 0.56, "shift_with_the_hole_eV": {"r²SCAN": 0.2, "LAK": 0.22, "HSE06": 0.21}}, {"line": "Ga 2p of atom 43", "is": "the nearest metal to an H on metal", "neighbours": "O at 1.84, 1.86 and 1.96 Å; H at 1.58 Å; nearest metal In at 2.80 Å", "from_the_defect_Å": 1.58, "in_the_perfect_film": "O at 1.80, 1.82, 1.91 and 1.96 Å; nearest metal Zn at 2.72 Å", "moved_from_there_Å": 0.85, "initial-state_shift_in_r²SCAN_eV": 0.11, "of_which_the_change_from_the_perfect_film_eV": -0.32, "shift_with_the_hole_eV": {"r²SCAN": -0.09, "LAK": -0.06, "HSE06": -0.1}}], "other_atoms_within_4_Å": {"columns": "the atom (and its neighbours), its distance from the defect in Å, its initial-state shift in r²SCAN, and the change in that from the perfect film, in eV", "rows": ["In 19 (5 O and 1 H, was 6 O) 2.25 0.35 0.58", "In 9 (4 O, was 5 O) 2.44 0.54 0.63", "O 79 (In2Ga) 2.69 0.14 0.37", "O 135 (In2GaZn) 2.70 0.15 -0.33", "O 129 (InGa2) 2.74 0.25 0.15", "O 162 (InGaZn2) 2.77 -0.51 -0.36", "O 159 (InGaZn, was In2GaZn) 2.82 0.39 -0.14", "O 154 (Ga2Zn) 2.86 0.14 0.21", "O 76 (InGa2) 2.87 0.48 0.08", "In 21 (5 O) 2.91 -0.01 0.03", "O 152 (In4) 2.99 0.17 0.17", "O 124 (InGaZn) 3.01 0.35 0.48", "Ga 44 (4 O) 3.03 0.14 0.22", "O 119 (In2Ga) 3.08 -0.15 0.26", "Ga 28 (4 O) 3.24 -0.52 0.11", "O 149 (In3Zn) 3.27 0.67 0.21", "O 98 (InGaZn) 3.29 -0.56 0.03", "In 5 (5 O) 3.47 0.35 0.07", "O 146 (In3) 3.49 0.12 -0.01", "O 74 (Ga2Zn) 3.66 -0.46 0.09", "O 131 (InGa2) 3.67 0.31 -0.01", "Zn 60 (4 O) 3.73 0.18 0.18", "Ga 45 (4 O) 3.91 0.39 0.03", "In 22 (6 O) 3.97 0.05 0.05"]}, "initial-state_shifts_in_r²SCAN_of_the_cell's_95_O": {"mean_change_from_the_perfect_film_of_the_16_within_4_Å_eV": 0.11, "greatest_eV": {"here": 1.04, "at_the_same_sites_in_the_perfect_film": 1.04}, "number_over_+0.8_eV": {"here": 3, "at_the_same_sites_in_the_perfect_film": 4}}, "mean_seconds_for_one_hole_on_16_vCPUs,_with_the_last_two_starting_from_r²SCAN's_orbitals": {"the start in PBEsol": 246, "r²SCAN": 453, "LAK": 487, "HSE06": 2877}, "run_times": ["r²SCAN ground state, with core levels and field gradients, in VASP, 2 runs (168 to 169 atoms): 677 to 827 s each on 16 vCPUs (AMD EPYC).", "single points with a core hole in r²SCAN, then LAK, then HSE06, in VASP, 3 runs (169 atoms): 3,266 to 5,084 s each on 16 vCPUs (AMD EPYC, Intel Xeon).", "LAK ground state, with core levels and field gradients, in VASP (169 atoms): 1,390 s on 16 vCPUs (AMD EPYC).", "HSE06 ground state, with core levels and field gradients, in VASP (169 atoms): 2,933 s on 16 vCPUs (Intel Xeon)."]}